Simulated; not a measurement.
{"formula": "K2CuP", "space_group": "Cmcm", "property": "Seebeck coefficient against doping and temperature", "of": {"carriers": "holes"}, "method": {"name": "Boltzmann equation at a constant relaxation time, on HSE06's bands with spin–orbit coupling, as our own script fitted them to its levels and r²SCAN's", "program": "The DFT code and BoltzTraP2 26.3.1", "known_error": "In our only tests with gaps over 1 eV in r²SCAN, on three oxides and TiCoSb, whose gaps reach 2.2 eV, it fell short of all 14 measured coefficients, typically by a third."}, "notes": ["BoltzTraP2 interpolated the bands from 206 k-points that symmetry leaves distinct, and misses further points near the edges by about 1 meV.", "Each mass is that of one parabolic band with as many holes and the same conductivity or Seebeck coefficient.", "The values without an axis are for grains of all orientations side by side.", "While one sign of carrier conducts, the coefficient depends on how the relaxation time changes with energy, and not on its length. The second set of values has scattering in proportion to the density of states, which in doped crystals missed measurements by more, nearly always falling short, and sometimes had the wrong sign.", "Doping only moves the Fermi level in the static crystal's bands, which is crude at 10²¹ per cm³. Phonon drag and polarons are left out, and whether the crystal can be so doped or so heated isn't calculated.", "The remaining notes are on the crystal's structure and ground state.", "The gap in r²SCAN+rVV10 is typically 20 to 30% too narrow, by our tests."], "caution": "Some of these results are doubtful; see the notes after them.", "values": {"net_doping_per_cm3": [1e+18, 1e+19, 1e+20, 1e+21], "seebeck_coefficient_microvolt_per_K": {"300 K": [596, 400, 219, 103], "600 K": [728, 530, 336, 163], "900 K": [787, 589, 392, 204]}, "seebeck_coefficient_with_scattering_by_density_of_states_microvolt_per_K": {"300 K": [506, 310, 129, 25], "600 K": [632, 435, 243, 103], "900 K": [719, 521, 327, 164]}, "seebeck_coefficient_by_axis_microvolt_per_K": {"a": {"300 K": [559, 362, 175, 39], "600 K": [662, 464, 269, 99], "900 K": [724, 526, 329, 148]}, "b": {"300 K": [616, 420, 241, 110], "600 K": [722, 524, 328, 136], "900 K": [760, 562, 363, 166]}, "c": {"300 K": [608, 411, 230, 117], "600 K": [757, 559, 365, 195], "900 K": [817, 619, 422, 232]}}, "conductivity_over_relaxation_time_1e18_per_ohm_m_s": {"300 K": [0.012, 0.12, 1.1, 8.1], "600 K": [0.0083, 0.083, 0.81, 6.9], "900 K": [0.0068, 0.068, 0.67, 6.1]}, "conductivity_over_relaxation_time_by_axis_1e18_per_ohm_m_s": {"a": {"300 K": [0.0099, 0.098, 0.85, 3.4], "600 K": [0.0045, 0.045, 0.42, 2.5], "900 K": [0.0027, 0.027, 0.26, 1.9]}, "b": {"300 K": [0.011, 0.11, 1.0, 9.6], "600 K": [0.0084, 0.084, 0.83, 7.2], "900 K": [0.0063, 0.063, 0.62, 5.4]}, "c": {"300 K": [0.015, 0.14, 1.4, 11], "600 K": [0.012, 0.12, 1.2, 11], "900 K": [0.011, 0.11, 1.1, 11]}}, "fermi_level_below_the_valence_band_top_eV": {"300 K": [-0.11, -0.05, 0.02, 0.12], "600 K": [-0.3, -0.18, -0.06, 0.08], "900 K": [-0.52, -0.34, -0.16, 0.04]}, "conductivity_mass_in_electron_masses": {"300 K": [2.4, 2.4, 2.6, 3.5], "600 K": [3.4, 3.4, 3.5, 4.1], "900 K": [4.1, 4.1, 4.2, 4.6]}, "seebeck_mass_in_electron_masses": {"300 K": [2.2, 2.2, 2.4, 3.7], "600 K": [3.1, 3.1, 3.1, 3.5], "900 K": [3.2, 3.2, 3.3, 3.3]}, "highest_power_factor_over_relaxation_time_1e10_W_per_m_K2_s": {"300 K": 8.6, "600 K": 18, "900 K": 25}, "doping_at_that_power_factor_per_cm3": {"300 K": 1e+21, "600 K": 1e+21, "900 K": 1e+21}, "seebeck_coefficient_at_that_power_factor_microvolt_per_K": {"300 K": 103, "600 K": 163, "900 K": 204}, "gap_of_these_bands_eV": 1.88}, "structure": {"cell": {"a": 9.767, "b": 7.371, "c": 5.651}, "sites": [["K", "8g", 0.1684, 0.3571, 0.25], ["Cu", "4a", 0, 0, 0], ["P", "4c", 0, 0.7668, 0.25]], "relaxed_in": "r²SCAN+rVV10", "starting_structure": "a calculated one from the Materials Project"}, "ground_state": {"method": "r²SCAN+rVV10", "program": "dft", "energy_above_hull_meV_per_atom": 0, "magnetic_order": "none"}, "notes_on_the_results": {"notes": ["The bands are r²SCAN's, corrected by a fit to HSE06's own levels at 42 k-points. Near the edges the fit misses a point that is left out of it by about 6 meV, on average.", "The bands have a gap of 1.88 eV, against a gap of 1.31 eV in r²SCAN with spin–orbit coupling.", "Within 0.3 eV of their top, the valence bands have maxima at the zone-boundary point k = (1, 0, 0) (one valley). Here k is in the reciprocal axes of the conventional cell. Valleys with a barrier of under 15 meV between them count as one.", "The highest power factor is sought among the dopings of 10¹⁷ to 10²¹ per cm³ that give the coefficient the carriers' own sign, and leave the Fermi level within 0.5 eV of the gap. At 300, 600 and 900 K it is still rising at one of those limits."]}, "run_times": {"this_property": ["r²SCAN single point, 2 runs (8 atoms): 8 s (48 k-points) and 11 s (192 k-points) on 4 vCPUs (AMD EPYC).", "r²SCAN single point with band energies, 2 runs (8 atoms, 48 k-points): 8 s (bands at 8 k-points) and 15 s (bands at 70 k-points) on 4 vCPUs (AMD EPYC).", "r²SCAN+SOC single point with band energies, 3 runs (8 atoms, 48 k-points): from 13 s (bands at 42 k-points) to 24 s (bands at 141 k-points) on 16 vCPUs (AMD EPYC), summing to 52 s.", "r²SCAN+SOC single point with band energies (8 atoms, 48 k-points, bands at 8 k-points): 16 s on 4 vCPUs (AMD EPYC).", "Gaussian-process model of a hybrid's correction to the bands, 3 runs: 1 s each on 4 vCPUs (AMD EPYC), summing to 3 s.", "HSE06+SOC single point with band energies, 2 runs (8 atoms, 3×3×3 k-mesh, light settings): 55 s (bands at 15 k-points) and 63 s (bands at 19 k-points) on 16 vCPUs (AMD EPYC).", "BoltzTraP2, band interpolation and Boltzmann transport (8 atoms, 7 bands, 206 irreducible k-points): 4 s on 4 vCPUs (Intel Xeon).", "BoltzTraP2, band interpolation and search for valleys (8 atoms, 7 bands, 206 irreducible k-points): 2 s on 4 vCPUs (AMD EPYC).", "Together these used 50 vCPU-minutes."]}}